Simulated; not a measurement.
{"formula": "ZnGeAs2", "space_group": "I-42d", "property": "relaxed structure and ground state", "method": {"name": "PBE+D3", "program": "dft", "in_general": "The crystal is relaxed with density functional theory in a plane-wave PAW code, using PBE+D3, with spin. That is PBE, a GGA functional, with the D3(BJ) correction for dispersion forces. DFT starts from a learned potential's guess (PET-MAD or PET-OMat) where that lies near the starting structure, and from the starting structure too where the guess goes far. A few collinear magnetic orders are tried wherever a moment survives, and the relaxation keeps the starting symmetry unless such an order lowers it. All this is at 0 K, for perfectly ordered crystals, without zero-point energy, spin–orbit coupling or a Hubbard U."}, "values": {"volume_Å3_per_atom": 22.53, "density_g_per_cm3": 5.3, "formation_energy_eV_per_atom": -0.115, "band_gap_eV": 0.17, "least_direct_gap_eV": 0.17, "magnetic_order": "none"}, "structure": {"cell": {"a": 5.671, "c": 11.208}, "sites": [["Zn", "4a", 0, 0, 0], ["Ge", "4b", 0, 0, 0.5], ["As", "8d", 0.2493, 0.25, 0.125]], "relaxed_in": "PBE+D3", "starting_structure": "a measured one from the Crystallography Open Database", "before_relaxation": {"space_group": "I-42d", "cell": {"a": 5.67, "c": 11.15}, "sites": [["Zn", "4a", 0, 0, 0], ["Ge", "4b", 0, 0, 0.5], ["As", "8d", 0.264, 0.25, 0.125]]}}, "measured": ["Measured at an unlisted temperature: a = 5.670 Å and c = 11.150 Å (Pfister, Acta Crystallographica 11, 221, 1958; COD 2310650). The relaxed volume is 0.6% larger. In the measured cell, the relaxed fractional coordinates put every atom within 0.09 Å of its measured place."], "notes_on_the_results": {"notes": ["Relaxed ZnGeAs₂: space group I-42d, 8 atoms in the primitive cell, 22.53 Å³ per atom, 5.30 g/cm³", "Neighbours: Zn has 4 As at 2.44 Å [ZnAs₄ tetrahedron]. Ge has 4 As at 2.45 Å [GeAs₄ tetrahedron]. As has 2 Zn at 2.44 Å and 2 Ge at 2.45 Å. The shortest Zn–Zn distance is 3.99 Å, Zn–Ge 3.99 Å and Ge–Ge 3.99 Å.", "Formation energy: −0.115 eV per atom, from hcp Zn (space group P6_3/mmc), Ge (space group Fd-3m) and grey As (space group R-3m).", "Magnetism: no moments survive from a start with parallel spins.", "Band gap (PBE+D3): 0.17 eV, direct, at Γ."]}, "run_times": {"this_calculation": ["PBE+D3 single point, 5 runs (8 atoms): from 4 s (75 k-points, light settings) to 27 s (75 k-points, spin-polarised) on 4 vCPUs, summing to 53 s.", "PBE+D3 relaxation (8 atoms, 5×5×5 k-mesh, 4 steps): 19 s on 4 vCPUs (AMD EPYC).", "PBE+D3 single point with band energies, 4 runs (8 atoms, 147 k-points): from 6 s (bands at 3 k-points) to 15 s (bands at 70 k-points) on 4 vCPUs (AMD EPYC), summing to 35 s.", "s-dftd3, D3 dispersion energies at several volumes (8 atoms): 1 s on 4 vCPUs (AMD EPYC).", "Together these used 7.2 vCPU-minutes."]}}